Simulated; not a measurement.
{"formula": "Ba8RhPt2Sb", "space_group": "P2/m", "property": "Mössbauer parameters", "of": {"nucleus": "121Sb"}, "method": {"name": "r²SCAN", "program": "dft", "known_error": "In our tests its isomer shifts missed 16 measured ones by 0.5 mm/s on average, and its quadrupole couplings missed 83 measured ones of various elements, three of them Sb's, by 10% in the median."}, "notes": ["The parameters are for atoms at rest. Velocities are for the γ ray of 37.13 keV. The coupling is eQVzz, for the ground level's tabulated quadrupole moment Q of −543 mb (Stone, IAEA, INDC(NDS)-0833, 2021).", "The isomer shift is against InSb, from the density at the nucleus by a straight line that is fitted to the measured shifts of 16 sites. In our tests that line put InSb itself at +0.47 mm/s, and not at zero. How well it ranks similar crystals hasn't been tested.", "Spin–orbit coupling is left out, which can move the gradients at and beside Pt and Sb. In our tests it moved some heavy elements' by next to nothing, and Bi's in Bi₂Se₃ by over half.", "Where the asymmetry is near 1, the signs and Vzz's axis say little."], "values": {"sites": {"Sb": {"isomer_shift_mm_per_s": 0.55, "quadrupole_coupling_mm_per_s": 4.56, "Vzz_1e21_V_per_m2": 10.4, "asymmetry": 0.99}}}, "structure": {"cell": {"a": 7.588, "b": 9.657, "c": 7.586, "beta": 91.44}, "sites": [["Ba", "2m", 0.2959, 0, 0.701], ["Ba", "2n", 0.3132, 0.5, 0.6843], ["Ba", "4o", 0.2021, 0.2233, 0.1988], ["Rh", "1a", 0, 0, 0], ["Pt", "2l", 0.5, 0.2467, 0.5], ["Sb", "1b", 0, 0.5, 0]], "relaxed_in": "r²SCAN", "starting_structure": "a calculated one from the Alexandria database"}, "ground_state": {"method": "r²SCAN", "program": "dft", "energy_above_hull_meV_per_atom": 97, "magnetic_order": "none"}, "notes_on_the_results": {"notes": ["At Sb the asymmetry is so near 1 that the quadrupole coupling and Vzz have no sign.", "By Löwdin's projections, Sb's valence shell holds 1.54 s and 3.96 p electrons, of which the p orbital along the axis of Vzz holds 1.34 electrons, and the two across it 1.31 each on average. These counts move charge from anions to cations, so they compare only between sites with like neighbours, and to about 0.03 electron. In our tests an imbalance of under 0.2 electron followed the gradient poorly. In a few test crystals an s electron was worth about −19 mm/s of shift, and a p electron +1.", "The remaining notes are on the crystal's structure and ground state.", "The crystal's structure is within 0.1 Å of space group Cmmm."]}, "run_times": {"this_property": ["r²SCAN single point with electric field gradients, 2 runs (12 atoms): 21 s (168 k-points) and 38 s (360 k-points) on 16 vCPUs.", "r²SCAN single point (12 atoms, 168 k-points): 15 s on 16 vCPUs (AMD EPYC).", "Together these used 20 vCPU-minutes."]}}